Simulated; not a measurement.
{"step": "the O vacancy + H₂ → 2 H on its cations", "site": "a vacancy of O", "place": "3.0 Å into the amorphous Al₂SiO₅ from interface 1, the Ga face, (0001), of GaN under Al₂SiO₅", "stack": "Al₂SiO₅ on GaN(0001)", "series": ["the reactions of one O vacancy (at O201, a vacancy of O) in a stack of Al₂SiO₅ on GaN(0001), by the reagent", "the step the O vacancy + H₂ → 2 H on its cations, at the O vacancy of amorphous Al₂SiO₅ in a stack of Al₂SiO₅ on GaN(0001), by its depth at interface 1, the Ga face, (0001), of GaN under Al₂SiO₅"], "model": "The clean cell has 275 atoms and is 11.5 × 11.5 Å in the plane. It repeats 13 Å of GaN and 11 Å of amorphous Al₂SiO₅, with no vacuum. The cell is a periodic stack of 13 Å of GaN(0001), at its own r²SCAN lattice in the plane, and 11 Å of amorphous Al₂SiO₅, of about 2.8 g/cm³. The channel's two faces have 14 Ga–O, 7 N–Al, 5 N–Si, 3 N–H and 1 Ga–H bonds. The film has just enough oxygen to close every shell. The learned potentials NEP89 and PET-MAD melted the film and cooled it over about 110 ps, with restraints that kept the faces' chosen bonds, the layers and a small dipole, and kept it from crystallising. It was chosen from several such quenches for a clean gap and a weak field in the channel, in r²SCAN. r²SCAN made and undid 12 defects in it, to let it settle, and relaxed its atoms and its period. A real interface has many local structures, and this is only one model.", "method": "Plane-wave PAW DFT in our DFT code, with waves that fade out about a cutoff of 510 eV and end at 561, the one k-point (¼, ¼, ¼) and 0.01 eV of Gaussian smearing. A model of springs sketched routes for this step, with its possible partners and the sides from which they meet. PET-MAD and another learned potential followed those, and proposed 2 routes. The meta-GGA r²SCAN took a single point at each one's top, and relaxed the ends of each, with all atoms free in a fixed lattice. It ran a climbing-image nudged elastic band of five inner images on 2 of them, and the one with about the lowest top is given, with a preference for the named bonds and for low ends. The screened hybrid HSE06 then relaxed that route's ends and band again. The values in the double range-separated hybrid HISS are single points on HSE06's structures. The values in r²SCAN+rVV10 and the GGA RPBE are single points on r²SCAN's structures. The periodic images of each stage's fitted dipole are removed by this study's own model of layered dielectrics. Every functional's start, top and end were solved with a search for lower electronic states. This is one step at one site of one model, and another mechanism can be lower. The energies have no vibrations, tunnelling or temperature.", "known_errors": "Against 10 measured activation energies of H₂'s reaction with dangling bonds and of the H's loss, with zero-point terms, HSE06 was 0.35 eV off on average (16% of their size). That missed our marks, but beat predicting no change between like cases. The others' mean misses were: HISS 0.36 eV (17%), r²SCAN 0.39 eV (18%). At the Si and Ge of a channel, its barriers counted from H₂ in the gas were on average 0.33 eV too low (21%), and its energies to free an H atom 0.48 eV too high (18%). Some of the measured barriers count from H₂ dissolved in the oxide, which could move that first error by 0.1 eV (6%) either way. Those are all in Si, SiGe, SiC or SiO₂, and no other material's, passivant's or step's energy was checked. In 162 cases drawn at random, a wider search from another seed found a top over 0.1 eV lower in r²SCAN for 11, by up to 1.05 eV (65% of its barrier). In 124 cases, VASP's r²SCAN barrier on the same structures differed by 0.01 eV on average (0.9%). A site alone was relaxed once from the clean stack's structure, with no search for lower forms. ", "notes": ["In HSE06 and r²SCAN an atom over 5 Å away moves by over 0.4 Å between the ends, so the energies may include a change in the stack itself."], "conventions": "The reaction energy is the end's less the start's. Each is this route's own local minimum, with the reactants or the products side by side, and their lowest form can lie well under it. Atoms keep their numbers in the clean stack, but for added ones and the site's own H, which follow those, and z runs across the layers. Each near atom is given in one periodic image, so a bond may cross the cell's edge. An IAO charge is an atom's charge in our DFT code's intrinsic atomic orbitals.", "bonds_in_HSE06": {"broken": ["O156–Al189", "O217–Al222", "Si255–Al265", "H276–H277"], "formed": ["O198–Al246", "O219–Al222", "Si255–H277", "Al265–H276"]}, "barrier_eV": {"HSE06": 0.79, "HISS": 0.82, "r²SCAN": 0.81, "r²SCAN+rVV10": 0.84, "RPBE": 0.93}, "reverse_barrier_eV": {"HSE06": 1.34, "HISS": 1.49, "r²SCAN": 1.35, "r²SCAN+rVV10": 1.34, "RPBE": 1.3}, "reaction_energy_eV": {"HSE06": -0.55, "HISS": -0.67, "r²SCAN": -0.55, "r²SCAN+rVV10": -0.51, "RPBE": -0.37}, "eV over the neutral site alone and H₂ in the gas": {"start": {"HSE06": 0.48, "HISS": 0.39, "r²SCAN": 0.42, "r²SCAN+rVV10": 0.3, "RPBE": 0.92}, "top": {"HSE06": 1.28, "HISS": 1.22, "r²SCAN": 1.22, "r²SCAN+rVV10": 1.14, "RPBE": 1.84}, "end": {"HSE06": -0.07, "HISS": -0.27, "r²SCAN": -0.13, "r²SCAN+rVV10": -0.2, "RPBE": 0.54}}, "agreement_of_the_functionals": {"spread_of_the_barrier": "0.14 eV, or 18% of HSE06's barrier", "all_give_the_reaction_energy_one_sign": true}, "paths": {"HSE06": {"distance_along_it_angstrom": [0.0, 1.53, 3.2, 4.68, 5.95, 7.09, 8.43], "uncorrected_energy_eV": [0.0, 0.15, 0.27, 0.79, -0.38, -0.49, -0.55], "lengths_angstrom": {"O156–Al189": [2.0, 2.0, 2.0, 1.99, 2.06, 2.18, 2.45], "O198–Al246": [2.95, 2.99, 3.0, 3.13, 3.21, 2.91, 2.13], "O217–Al222": [2.23, 2.29, 2.31, 2.57, 2.69, 2.83, 2.85], "O219–Al222": [2.55, 2.5, 2.46, 2.37, 2.25, 2.14, 2.14], "Si255–Al265": [2.66, 2.68, 2.71, 3.27, 3.53, 3.37, 3.26], "Si255–H277": [4.11, 3.29, 2.58, 1.99, 1.43, 1.44, 1.45], "Al265–H276": [2.97, 2.27, 1.99, 1.7, 1.55, 1.55, 1.56], "H276–H277": [0.74, 0.75, 0.76, 0.9, 1.8, 2.03, 2.05]}}, "r²SCAN": {"distance_along_it_angstrom": [0.0, 1.22, 2.27, 3.52, 4.71, 6.38, 8.13], "uncorrected_energy_eV": [0.0, 0.14, 0.22, 0.35, 0.81, -0.46, -0.55], "lengths_angstrom": {"O156–Al189": [2.0, 2.01, 2.01, 2.0, 2.0, 2.11, 2.42], "O198–Al246": [2.99, 3.01, 2.98, 3.02, 3.11, 3.07, 2.13], "O217–Al222": [2.25, 2.33, 2.38, 2.4, 2.63, 2.8, 2.85], "O219–Al222": [2.49, 2.45, 2.39, 2.39, 2.26, 2.14, 2.14], "Si255–Al265": [2.66, 2.67, 2.68, 2.74, 3.23, 3.42, 3.22], "Si255–H277": [4.09, 3.3, 2.93, 2.52, 1.99, 1.44, 1.45], "Al265–H276": [2.96, 2.39, 2.07, 1.99, 1.7, 1.55, 1.57], "H276–H277": [0.74, 0.75, 0.76, 0.76, 0.91, 1.99, 2.05]}}}, "hydrogen's_vibrations_in_r²SCAN": {"moving_atoms_with_all_others_held": ["H276", "H277"], "harmonic_modes_per_cm": {"start": [320, 413, 443, 551, 644, 4431], "top": ["555i", 383, 1109, 1320, 1599, 2223], "end": [532, 684, 781, 1220, 2048, 2326], "H₂ in the gas": [4437]}, "zero_point_energy_to_add_eV": {"barrier": {"H": -0.01, "D": -0.007}, "top_over_H₂_in_the_gas": {"H": 0.14, "D": 0.1}, "reverse_barrier": {"H": -0.059, "D": -0.042}, "reaction_energy": {"H": 0.049, "D": 0.035}}}, "rates": {"about": "Estimates as (kT/h) exp(−barrier/kT), with any zero-point term above, and with no entropy or tunnelling. They are for atoms that already lie as at that end, so the supply of a reactant isn't in them. A barrier under 0.15 eV has none, nor has a path with no top between its ends, or an end that is held or that lies over a dip. The isotope ratio is from the harmonic partition functions of the modes above. An error of 0.1 eV is a factor of 18 at 125 °C, and of 6 at 400 °C.", "forward at 125 °C": {"log10_per_second": {"HSE06": 3.0, "HISS": 2.7, "r²SCAN": 2.8, "r²SCAN+rVV10": 2.4, "RPBE": 1.3}, "spread_in_decades": 1.7, "rate_over_that_with_D_for_every_moving_H": 1.8}, "forward at 400 °C": {"log10_per_second": {"HSE06": 7.3, "HISS": 7.1, "r²SCAN": 7.2, "r²SCAN+rVV10": 6.9, "RPBE": 6.3}, "spread_in_decades": 1.0, "rate_over_that_with_D_for_every_moving_H": 1.9}, "reverse at 125 °C": {"log10_per_second": {"HSE06": -3.3, "HISS": -5.2, "r²SCAN": -3.4, "r²SCAN+rVV10": -3.3, "RPBE": -2.8}, "spread_in_decades": 2.4, "rate_over_that_with_D_for_every_moving_H": 1.8}, "reverse at 400 °C": {"log10_per_second": {"HSE06": 3.6, "HISS": 2.4, "r²SCAN": 3.5, "r²SCAN+rVV10": 3.6, "RPBE": 3.9}, "spread_in_decades": 1.5, "rate_over_that_with_D_for_every_moving_H": 1.6}}, "electrons_in_HSE06": {"gap of GaN, eV": 3.21, "start": {"iao_charges": {"H276": 0.02, "H277": 0.02, "Si255": 1.23, "Al265": 1.09}, "localised orbitals over the valence edge of GaN": [{"eV": -0.1, "spin": "both", "filling": 1.0, "largest_shares": {"Si255": 0.34, "Al265": 0.17, "O185": 0.08, "O157": 0.07}}]}, "top": {"iao_charges": {"H276": -0.05, "H277": 0.06, "Si255": 1.06, "Al265": 1.27}, "localised orbitals over the valence edge of GaN": [{"eV": 1.47, "spin": "both", "filling": 1.0, "largest_shares": {"Si255": 0.34, "H277": 0.17, "H276": 0.14, "O185": 0.07}}]}, "end": {"iao_charges": {"H276": -0.27, "H277": -0.13, "Si255": 1.47, "Al265": 1.21}, "localised orbitals over the valence edge of GaN": [{"eV": -0.42, "spin": "both", "filling": 1.0, "largest_shares": {"H276": 0.24, "H277": 0.12, "O157": 0.1}}]}}, "ends_in_HSE06": {"start": [{"atom": "H276", "bonds_angstrom": {"H277": 0.741}}, {"atom": "H277", "bonds_angstrom": {"H276": 0.741}}, {"atom": "Si255", "bonds_angstrom": {"O185": 1.698, "O156": 1.699, "O267": 1.72, "Al265": 2.658}, "bond_angles_degrees": [87.7, 94.6, 108.7, 109.4, 111.9, 142.2]}, {"atom": "Al265", "bonds_angstrom": {"O244": 1.692, "O161": 1.774, "O247": 1.846, "Si255": 2.658}, "bond_angles_degrees": [83.4, 90.8, 96.9, 120.3, 127.5, 130.2]}], "end": [{"atom": "H276", "bonds_angstrom": {"Al265": 1.564}}, {"atom": "H277", "bonds_angstrom": {"Si255": 1.451}}, {"atom": "Si255", "bonds_angstrom": {"H277": 1.451, "O156": 1.624, "O185": 1.679, "O267": 1.692}, "bond_angles_degrees": [94.2, 98.5, 99.2, 109.7, 115.8, 129.7]}, {"atom": "Al265", "bonds_angstrom": {"H276": 1.564, "O244": 1.679, "O161": 1.784, "O247": 1.795}, "bond_angles_degrees": [84.3, 100.2, 105.6, 107.5, 127.2, 133.7]}]}, "near_atoms_in_HSE06_angstrom": {"start": {"H277": [-1.13, 2.55, 1.23], "H276": [-0.39, 2.56, 1.27], "Al265": [0.46, 1.02, -1.14], "Si255": [-1.28, -0.97, -0.88], "O161": [1.04, 0.36, -2.68], "O185": [-2.71, -0.36, -0.19], "O225": [0.83, -2.04, 1.9], "O245": [0.93, 0.85, 2.47], "O247": [2.26, 1.09, -0.74], "O244": [0.16, 2.68, -0.98], "Al212": [2.46, -0.48, -1.82], "O241": [-1.88, 0.64, 2.45], "O249": [3.01, -1.4, -0.42], "O267": [-1.46, -2.54, -0.21], "O156": [-1.56, -1.67, -2.4], "Si209": [-0.46, 0.96, 3.26], "O157": [-2.17, 1.22, -2.42], "Al178": [-3.01, -0.91, 1.65], "O197": [1.46, -3.56, -0.22], "Si199": [1.01, -3.49, 1.27], "O160": [1.88, -2.1, -2.61], "Al235": [-3.54, 0.74, -1.47], "Al170": [3.05, 2.68, -0.51], "Al222": [-1.94, -3.59, 1.27], "Al192": [1.4, -3.65, -1.9], "Al189": [-1.84, -3.52, -1.72], "Si272": [0.7, 4.15, -1.29], "O236": [-0.79, 2.38, 4.0], "O240": [-2.22, 4.5, 0.53], "O254": [0.81, 4.23, 2.5], "O219": [-4.12, -2.33, 1.66], "O214": [0.32, 5.16, -0.12], "Al271": [-0.54, 5.14, 1.35], "O217": [-2.28, -4.83, -0.56], "Al223": [-0.3, 4.13, 3.93], "O198": [4.74, 2.91, -0.8], "Al246": [-5.63, 0.92, 1.08], "O202": [-1.51, 4.89, 2.91]}, "top, those over 0.1 Å from the start": {"H277": [0.0, 0.0, 0.0], "H276": [0.5, 0.57, 0.49], "Al265": [0.78, 1.3, -1.01], "Si255": [-1.37, -1.16, -0.87], "O161": [1.01, 0.43, -2.53], "O185": [-2.79, -0.43, -0.2], "O245": [0.98, 0.91, 2.56], "O247": [2.53, 1.28, -0.82], "O244": [0.19, 2.85, -0.77], "O241": [-1.82, 0.76, 2.4], "O249": [2.85, -1.28, -0.33], "O267": [-1.71, -2.69, -0.19], "O156": [-1.67, -1.81, -2.42], "O197": [1.38, -3.46, -0.22], "Al170": [3.18, 2.86, -0.48], "Al222": [-2.04, -3.53, 1.4], "Al189": [-1.91, -3.66, -1.73], "Si272": [0.74, 4.28, -1.24], "O240": [-2.13, 4.4, 0.54], "O214": [0.34, 5.34, -0.13], "O217": [-2.26, -5.02, -0.68], "O198": [4.81, 3.15, -0.8]}, "end, those over 0.1 Å from the start": {"H277": [0.11, -1.49, -0.34], "H276": [-0.59, 0.43, -0.49], "Al265": [0.58, 1.29, -1.09], "Si255": [-1.27, -1.38, -0.78], "O161": [1.03, 0.47, -2.61], "O185": [-2.54, -0.51, -0.11], "O244": [0.31, 2.89, -0.67], "O267": [-1.83, -2.87, -0.22], "O157": [-2.26, 1.32, -2.46], "Al178": [-2.95, -0.83, 1.7], "Al235": [-3.33, 0.5, -1.43], "Al170": [3.13, 2.68, -0.38], "Al222": [-2.13, -3.49, 1.49], "Al189": [-1.96, -3.89, -1.67], "Si272": [0.85, 4.28, -1.21], "O240": [-2.16, 4.29, 0.51], "O219": [-3.94, -2.38, 1.74], "O214": [0.38, 5.36, -0.14], "O217": [-2.47, -5.23, -0.74], "O198": [4.88, 2.38, -0.36], "Al246": [-5.72, 0.99, 1.0]}}, "other_routes_in_r²SCAN": ["It came to the given one's energies again."], "run_times": ["r²SCAN relaxation in our DFT code (275 atoms): 123 s on 16 vCPUs (AMD EPYC).", "r²SCAN single point with a search for lower states in our DFT code, 4 runs (275 to 276 atoms): 134 to 270 s each on 16 vCPUs (AMD EPYC, Intel Xeon, Intel Xeon 6975P-C).", "sketches of the reaction's routes from a model of springs: 5 s on 2 vCPUs (AMD EPYC).", "searches for saddles and their ends with a learned potential, and not DFT (276 atoms): 39 s on one shared H100.", "r²SCAN single point in our DFT code, 2 runs (276 atoms): 95 to 156 s each on 16 vCPUs (Intel Xeon, Intel Xeon 6975P-C).", "r²SCAN relaxation of a reaction's end in our DFT code, 5 runs (274 to 276 atoms): 156 to 412 s each on 16 vCPUs (AMD EPYC, AMD EPYC 9755, Intel Xeon).", "search of the reaction's routes with the learned potential PET-MAD (276 atoms): 1,224 s on 16 vCPUs (AMD EPYC).", "r²SCAN elastic band in our DFT code, 2 runs (276 atoms): 1,442 to 1,659 s each on 16 vCPUs (AMD EPYC).", "r²SCAN single point with a search for lower states in our DFT code (274 atoms): 14 s on one H100.", "HSE06 relaxation in our DFT code (275 atoms): 426 s on 16 vCPUs (AMD EPYC).", "HSE06 single point with a search for lower states in our DFT code (275 atoms): 43 s on one H200.", "HSE06 relaxation of a reaction's end in our DFT code, 3 runs (274 to 276 atoms): 19 s each on one H100.", "HSE06 elastic band in our DFT code (276 atoms): 150 s on one H100.", "HSE06 single point with a search for lower states in our DFT code, 4 runs (274 to 276 atoms): 38 to 39 s each on one H100.", "HISS single point with a search for lower states in our DFT code, 5 runs (274 to 276 atoms): 54 to 75 s each on one H100.", "RPBE single point with a search for lower states in our DFT code, 4 runs (275 to 276 atoms): 118 to 328 s each on 16 vCPUs (AMD EPYC, Intel Xeon, Intel Xeon 6975P-C).", "RPBE single point with a search for lower states in our DFT code (274 atoms): 11 s on one H100.", "r²SCAN+rVV10 single point with a search for lower states in our DFT code, 4 runs (275 to 276 atoms): 271 to 389 s each on 16 vCPUs (Intel Xeon).", "r²SCAN+rVV10 single point with a search for lower states in our DFT code (274 atoms): 13 s on one H100.", "r²SCAN displacements of hydrogen in our DFT code, 3 runs (276 atoms): 950 to 1,805 s each on 16 vCPUs (Intel Xeon)."]}